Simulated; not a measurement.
{"formula": "Sr2RhSbO6", "space_group": "P2_1/c", "property": "point defect", "of": {"defect": "Sb vacancy"}, "method": {"name": "HSE06 supercell at one k-point, with the atoms held where r²SCAN left them after a search in PBEsol, and corrected for its size", "program": "VASP 6.6.1, with our DFT code for the band gap and the permittivities, and pydefect 0.10.1 for the correction"}, "notes": ["Charges from +1 to −5 were calculated, in a supercell of 80 atoms whose images lie 11.2 Å apart. There, at one mean-value k-point, away from Γ, VASP relaxed 51 defect structures with PBEsol, and then, with r²SCAN, the best at each charge that the defect held. A relaxation stops, often at its first step in the second functional, once it is predicted to gain under 4 meV more in the first or 8 meV in the second, and that gain is counted. One that runs out of steps may have up to 50 meV left. The size correction (after Kumagai and Oba) uses a static permittivity of 14.4 to 15.7 by axis."], "caution": "Some of these results are doubtful; see the notes after them.", "structure": {"cell": {"a": 5.649, "b": 5.61, "c": 9.743, "beta": 125.35}, "sites": [["Sr", "4e", 0.2438, 0.0292, 0.7491], ["Rh", "2a", 0, 0, 0], ["Sb", "2d", 0.5, 0, 0.5], ["O", "4e", 0.1867, 0.2125, 0.464], ["O", "4e", 0.253, 0.7211, 0.464], ["O", "4e", 0.3238, 0.0086, 0.255]], "relaxed_in": "r²SCAN", "starting_structure": "a calculated one from the Alexandria database"}, "values": {"stable_charges": null, "transition_levels": null}, "ground_state": {"method": "r²SCAN", "program": "our DFT code", "energy_above_hull_meV_per_atom": 19, "magnetic_order": "none"}, "notes_on_the_results": {"notes": ["VASP then ran HSE06 on eight of the defect's structures and on the perfect cell, with the atoms held. Those are the states that were stable in r²SCAN or might become so, and the hybrid hasn't tested any other charge. The valence-band top is the perfect cell's highest level, moved by r²SCAN's step from its k-point to the true top, and the gap of 2.0 eV is HSE06's by our DFT code. These values leave out spin–orbit coupling, which narrows the ground state's gap by 0.04 eV.", "Its levels in HSE06 aren't settled, since not every run finished soundly.", "Counting from the valence-band top, the study from r²SCAN's energies, in the same gap, has (+1/0) at 0.36 eV; (0/−1) at 1.15 eV; (−1/−2) at 1.51 eV; (−2/−3) at 1.72 eV; (−3/−4) at 1.99 eV. Not all of that study's levels are settled.", "These further numbers aren't settled. By HSE06's own states, at 0, −1, −2, −3, −4 and −5, (0/−1) lies 0.91 eV below the conduction-band bottom, (−1/−2) lies 0.82 eV below the conduction-band bottom, (−2/−4) lies 0.73 eV below the conduction-band bottom and (−4/−5) lies 0.42 eV below the conduction-band bottom.", "The remaining notes are on the crystal's structure and ground state.", "In our tests on compounds of Rh, Ir, Pd, Pt or Au with oxygen or a halogen, so narrow a gap in r²SCAN was typically 45 to 65% narrower than HSE06's, which may itself be too wide."], "on_the_method": {"known_error": "This sort of defect wasn't checked systematically, but donors' levels deeper than 0.1 eV were 0.3 eV from measured ones on average, and anion vacancies' 0.5 eV."}}, "run_times": {"this_property": ["Our DFT code, r²SCAN single point (20 atoms, 36 k-points): 11 s on 4 vCPUs (Intel Xeon).", "Our DFT code, HSE06 single point with band energies (20 atoms, 75 k-points, bands at 1 k-point): 3.1 min on 16 vCPUs (Intel Xeon).", "Our DFT code, r²SCAN single point with band energies (20 atoms, 80 k-points, bands at 4 k-points): 16 s on 4 vCPUs (Intel Xeon).", "Our DFT code, r²SCAN DFPT Γ-point phonons, permittivity and Born charges with their ground state (20 atoms, 96 k-points, further k-points of its own for the field's response): 2.6 min on 16 vCPUs (Intel Xeon).", "pydefect, finite-size charge corrections, 67 runs: 2 to 3 s each on 4 vCPUs, summing to 2.4 min.", "Its runs, timed or not, include those on the perfect crystal, and the semilocal search for the defect's structures."]}}